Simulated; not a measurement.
{"formula": "Cr3Al", "space_group": "Pm-3n", "property": "plasma frequency and Fermi velocity", "method": {"name": "r²SCAN", "program": "The DFT code and BoltzTraP2 26.3.1", "known_error": "In our tests on 28 metals, its plasma frequencies missed the measured ones by 13% in the median and were mostly too high, most of all in the magnets Fe and FeSn, at 1.7 and 2.6 times the measured."}, "notes": ["BoltzTraP2 interpolated the bands from 213 irreducible k-points. The sums over the Fermi surface are at 300 K, without spin–orbit coupling, averaged over magnetic domains. The plasma frequency is Drude's, unscreened. All electrons are taken to have one mean free path λ, which isn't calculated. Correlations that make electrons heavier are left out.", "These are the figures of the magnetic order that is given, and can change much with that order.", "The remaining notes are on the crystal's structure and ground state.", "r²SCAN puts the magnetic metals Cr, Fe and Co too low in energy beside many of their compounds, so one that has been made can seem unstable, most of all where that element is among its competing phases.", "r²SCAN can give a metal moments that are too large, or that the real one lacks, and can choose the wrong order.", "r²SCAN's large moments on Cr made several metals' volumes over 5% too large in our tests."], "caution": "The crystal's structure or ground state is in some doubt; see the notes after the results.", "structure": {"cell": {"a": 4.88}, "sites": [["Cr", "6c", 0.25, 0, 0.5], ["Al", "2a", 0, 0, 0]], "relaxed_in": "r²SCAN", "starting_structure": "a calculated one from the Alexandria database"}, "values": {"plasma_frequency_eV": 1.75, "rms_fermi_velocity_1e5_m_per_s": 2.13, "resistivity_times_mean_free_path_1e-16_ohm_m2": 36.4}, "ground_state": {"method": "r²SCAN", "program": "dft", "energy_above_hull_meV_per_atom": 141, "magnetic_order": "antiferromagnetic"}, "notes_on_the_results": {"notes": ["On their own k-mesh, these sums have 0.37 states per eV and atom at the Fermi level.", "The remaining notes are on the crystal's structure and ground state.", "In its magnetic order, a distortion strains the crystal by up to 0.6% and shifts atoms by up to 0.09 Å, which is averaged out in the structure that is given."]}, "run_times": {"this_property": ["r²SCAN single point with band energies, 3 runs (8 atoms, 686 k-points, spin-polarised): from 11 s (bands at 88 k-points) to 27 s (bands at 320 k-points) on 16 vCPUs (AMD EPYC), summing to 57 s.", "BoltzTraP2, band interpolation and Boltzmann transport, 2 runs (8 atoms, 8 bands): 4 s (88 irreducible k-points) and 4 s (213 irreducible k-points) on 4 vCPUs (AMD EPYC).", "Together these used 16 vCPU-minutes."]}}